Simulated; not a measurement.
{"formula": "Sc2ZnGa2", "space_group": "P4/mbm", "property": "electric field gradients and quadrupole couplings", "method": {"name": "r²SCAN", "program": "dft", "known_error": "In our tests on 74 crystals, 83 quadrupole couplings of various elements lay typically 10% from the measured ones, and within 25% four times in five, though small ones can be far off."}, "notes": ["The gradients are for atoms at rest. Vzz is the tensor's principal value of largest size. A coupling is the size of eQVzz/h, for the isotope's tabulated quadrupole moment Q (Stone, IAEA, INDC(NDS)-0833, 2021)."], "caution": "Some of these results are doubtful; see the notes after them.", "values": {"sites": {"Sc": {"Vzz_1e21_V_per_m2": -2.79, "asymmetry": 0.38, "isotope": "45Sc", "quadrupole_coupling_size_MHz": 14.9, "highest_NQR_line_MHz": 3.14}, "Zn": {"Vzz_1e21_V_per_m2": 0.21, "asymmetry": 0.0, "isotope": "67Zn", "quadrupole_coupling_size_MHz": 0.616, "highest_NQR_line_MHz": 0.185}, "Ga": {"Vzz_1e21_V_per_m2": -9.03, "asymmetry": 0.4, "Vzz_axis": "along c", "isotope": "69Ga", "quadrupole_coupling_size_MHz": 37.3, "highest_NQR_line_MHz": 19.2}}}, "structure": {"cell": {"a": 6.583, "c": 4.224}, "sites": [["Sc", "4g", 0.1686, 0.6686, 0], ["Zn", "2b", 0, 0, 0.5], ["Ga", "4h", 0.3643, 0.8643, 0.5]], "relaxed_in": "r²SCAN", "starting_structure": "a calculated one from the Open Quantum Materials Database"}, "ground_state": {"method": "r²SCAN", "program": "dft", "energy_above_hull_meV_per_atom": 44, "magnetic_order": "none"}, "notes_on_the_results": {"notes": ["By Löwdin's projections, Ga's p orbital along the axis of Vzz holds 1.11 electrons, and the two across it 0.88 each on average. These counts move charge from anions to cations, so they compare only between sites with like neighbours, and to about 0.03 electron. In our tests such counts followed large changes of a gradient, but not always those of about 10%.", "At Sc and Zn, a coarser mesh of k-points may change the gradient by up to a quarter, or by 0.04 × 10²¹ V/m² where it is small."]}, "run_times": {"this_property": ["r²SCAN single point with electric field gradients (10 atoms, 2,106 k-points): 17 s on 16 vCPUs (AMD EPYC).", "r²SCAN single point with electric field gradients (10 atoms, 980 k-points): 19 s on 4 vCPUs (AMD EPYC).", "r²SCAN single point (10 atoms, 504 k-points): 25 s on 4 vCPUs (AMD EPYC).", "Together these used 7.5 vCPU-minutes."]}}